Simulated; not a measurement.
{"formula": "PrOCl", "space_group": "P4/nmm", "property": "Bader charges", "method": {"name": "r²SCAN, with Bader's analysis of the density", "program": "our DFT code", "known_error": "In our tests on ten compounds of lanthanides with 4f in the core, our DFT code's charge on the lanthanide was 0.03 to 0.08 e higher than VASP's, and no other element's differed by more."}, "notes": ["A Bader charge is not an oxidation state: in a salt it's usually smaller, and in an alloy it also counts how the atoms share the space.", "Our own script averages the atoms' charges, and gives any maximum of the density on a bond between two like atoms of a non-metal or metalloid to those atoms.", "The remaining notes are on the crystal's structure and ground state.", "Pr is calculated as trivalent, with its 4f electrons held in the core, so their moment and levels are left out. Its PAW file is pslibrary's, regenerated with an added f projector that was set by agreement with VASP.", "Pr's filled 4f level can really lie above the anions' bands, and narrow the gap greatly.", "The gap in r²SCAN is usually too narrow, unless a real 4f level lies inside it."], "structure": {"origin_choice": 2, "cell": {"a": 4.092, "c": 6.847}, "sites": [["Pr", "2c", 0.25, 0.25, 0.175], ["O", "2a", 0.75, 0.25, 0], ["Cl", "2c", 0.25, 0.25, 0.6284]], "relaxed_in": "r²SCAN", "starting_structure": "a measured one from the Crystallography Open Database"}, "values": {"mean_charges_e": {"Pr": 2.19, "O": -1.39, "Cl": -0.8}, "mean_basin_volumes_Å3": {"Pr": 17.9, "O": 13.0, "Cl": 26.5}}, "ground_state": {"method": "r²SCAN", "program": "our DFT code", "energy_above_hull_meV_per_atom": 0, "magnetic_order_without_4f_moments": "none"}, "run_times": {"this_property": ["Our DFT code, r²SCAN single point with Bader charges (6 atoms, 384 k-points): 6 s on 4 vCPUs (AMD EPYC)."]}}